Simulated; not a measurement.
{"formula": "K2FeGe3Se8", "space_group": "P2_1", "property": "relaxed structure and ground state", "method": {"name": "PBE", "program": "dft", "in_general": "The crystal is relaxed with density functional theory in a plane-wave PAW code, using PBE, a GGA functional, with spin. DFT starts from a learned potential's guess (PET-MAD or PET-OMat) where that lies near the starting structure, and from the starting structure too where the guess goes far. A few collinear magnetic orders are tried wherever a moment survives, and the relaxation keeps the starting symmetry unless such an order lowers it. All this is at 0 K, for perfectly ordered crystals, without zero-point energy, spin–orbit coupling, a Hubbard U or long-range dispersion forces."}, "structure": {"cell": {"a": 7.553, "b": 12.901, "c": 17.872, "beta": 96.88}, "sites": [["K", "2a", 0.21, 0, 0.0779], ["K", "2a", 0.2329, 0.6082, 0.5724], ["K", "2a", 0.2522, 0.6661, 0.2015], ["K", "2a", 0.2418, 0.9541, 0.6955], ["Fe", "2a", 0.0087, 0.3152, 0.0928], ["Fe", "2a", 0.4495, 0.8081, 0.3869], ["Ge", "2a", 0.0441, 0.2876, 0.6005], ["Ge", "2a", 0.2482, 0.2678, 0.9296], ["Ge", "2a", 0.2736, 0.2467, 0.2673], ["Ge", "2a", 0.2762, 0.3499, 0.4316], ["Ge", "2a", 0.3125, 0.3727, 0.7719], ["Ge", "2a", 0.4848, 0.8317, 0.8906], ["Se", "2a", 0.0083, 0.8755, 0.5232], ["Se", "2a", 0.0338, 0.1781, 0.1876], ["Se", "2a", 0.0365, 0.736, 0.0334], ["Se", "2a", 0.0592, 0.4337, 0.6887], ["Se", "2a", 0.2134, 0.6831, 0.3903], ["Se", "2a", 0.224, 0.937, 0.8912], ["Se", "2a", 0.2327, 0.4256, 0.3056], ["Se", "2a", 0.2502, 0.4343, 0.1004], ["Se", "2a", 0.2693, 0.1924, 0.8057], ["Se", "2a", 0.2955, 0.4467, 0.8959], ["Se", "2a", 0.3078, 0.1715, 0.3931], ["Se", "2a", 0.3116, 0.1874, 0.6074], ["Se", "2a", 0.4058, 0.9052, 0.2672], ["Se", "2a", 0.4362, 0.7283, 0.7737], ["Se", "2a", 0.4822, 0.9268, 0.4944], ["Se", "2a", 0.4928, 0.197, 0.0121]], "relaxed_in": "PBE", "starting_structure": "a calculated one from the Materials Project", "before_relaxation": {"space_group": "P2_1", "cell": {"a": 7.582, "b": 12.625, "c": 17.846, "beta": 95.96}, "sites": [["K", "2a", 0.2229, 0, 0.0796], ["K", "2a", 0.2371, 0.6272, 0.5769], ["K", "2a", 0.2416, 0.6771, 0.2055], ["K", "2a", 0.258, 0.961, 0.6949], ["Fe", "2a", 0.0072, 0.3177, 0.0915], ["Fe", "2a", 0.4475, 0.8212, 0.3933], ["Ge", "2a", 0.0466, 0.2978, 0.5969], ["Ge", "2a", 0.2521, 0.2724, 0.9267], ["Ge", "2a", 0.2663, 0.2475, 0.2649], ["Ge", "2a", 0.2718, 0.3609, 0.4273], ["Ge", "2a", 0.3112, 0.3852, 0.7688], ["Ge", "2a", 0.4876, 0.8374, 0.8935], ["Se", "2a", 0.0084, 0.8927, 0.5247], ["Se", "2a", 0.0278, 0.1772, 0.1863], ["Se", "2a", 0.0289, 0.7333, 0.034], ["Se", "2a", 0.0569, 0.4449, 0.6875], ["Se", "2a", 0.2132, 0.6924, 0.3937], ["Se", "2a", 0.2235, 0.943, 0.8922], ["Se", "2a", 0.2246, 0.4322, 0.2998], ["Se", "2a", 0.2452, 0.4403, 0.0973], ["Se", "2a", 0.2774, 0.1991, 0.8014], ["Se", "2a", 0.2897, 0.4571, 0.894], ["Se", "2a", 0.2993, 0.1762, 0.3925], ["Se", "2a", 0.3161, 0.1976, 0.6], ["Se", "2a", 0.4106, 0.922, 0.2736], ["Se", "2a", 0.4441, 0.7281, 0.7779], ["Se", "2a", 0.4829, 0.9402, 0.5033], ["Se", "2a", 0.4987, 0.2022, 0.0069]]}}, "values": {"volume_Å3_per_atom": 30.87, "density_g_per_cm3": 3.78, "formation_energy_eV_per_atom": -0.54, "band_gap_eV": 0.14, "least_direct_gap_eV": 0.23, "magnetic_order": "antiferromagnetic", "net_spin_moment_μB_per_formula_unit": 0.0, "largest_atomic_spin_moment_μB": 3.12}, "notes_on_the_results": {"notes": ["Relaxed K₂FeGe₃Se₈: space group P2_1, 56 atoms in the primitive cell, 30.87 Å³ per atom, 3.78 g/cm³", "Neighbours: K1 has 8 Se at 3.40 to 3.98 Å [2 more Se at 4.51 to 4.60 Å]. K2 has 7 Se at 3.38 to 4.05 Å [1 more Se at 4.28 Å]. K3 has 7 Se at 3.36 to 3.94 Å and 1 Fe at 3.92 Å [2 more Se at 4.46 to 4.49 Å]. K4 has 7 Se at 3.47 to 3.99 Å [1 more Se at 4.23 Å]. Fe1 and Fe2 have 4 Se at 2.38 to 2.47 Å [FeSe₄ tetrahedron, angles 97 to 116°]. Ge1, Ge2, Ge3, Ge4, Ge5 and Ge6 have 4 Se at 2.34 to 2.47 Å [GeSe₄ tetrahedron, angles 97 to 118°]. Se1, Se7 and Se9 have 2 Ge at 2.41 to 2.47 Å (83 to 101° apart) and 3 K at 3.51 to 3.99 Å. Se2, Se8, Se12 and Se15 have 1 Ge at 2.34 to 2.39 Å, 1 Fe at 2.38 to 2.45 Å (Ge–Se–Fe 98 to 106°) and 1 K at 3.40 to 3.49 Å. Se3 has 1 Ge at 2.36 Å, 1 Fe at 2.46 Å (Ge–Se–Fe 99°) and 3 K (1 at 3.36, 1 at 3.70 and 1 at 3.98 Å). Se4, Se11 and Se16 have 2 Ge at 2.40 to 2.45 Å (83 to 99° apart) and 1 K at 3.43 to 3.61 Å. Se5, Se6 and Se13 have 1 Ge at 2.36 to 2.39 Å, 1 Fe at 2.40 to 2.47 Å (Ge–Se–Fe 98 to 104°) and 2 K at 3.38 to 3.73 Å. Se10 has 2 Ge at 2.42 and 2.43 Å (83° apart) and 2 K at 3.77 and 3.96 Å. Se14 has 2 Ge at 2.40 and 2.47 Å (99° apart) and 2 K at 3.48 and 4.05 Å. The shortest Ge–Ge distance is 3.21 Å and Fe–Ge 3.61 Å.", "DFT ends in this structure both from the starting structure and from a learned potential's guess.", "Formation energy: −0.540 eV per atom, from bcc K (space group Im-3m), ferromagnetic bcc Fe (space group Im-3m), Ge (space group Fd-3m) and trigonal Se (space group P3_121).", "Magnetism: antiferromagnetic, with no net moment. Spins are parallel out to 7.55 Å, and opposed in all of the Fe2–Fe2 pairs at 7.60 Å and in all of the Fe1–Fe2 pairs at 8.66 Å. The moments within atomic spheres, whose radii are about 0.4 of each atom's shortest bond and so grow with it, are Fe1 ±3.12, Fe2 ±3.12, Se2 ±0.06, Se3 ±0.05, Se5 ±0.05, Se6 ±0.05, Se8 ±0.07, Se12 ±0.07, Se13 ±0.05, Se15 ±0.06 μB. With these spins parallel, the net moment is 4.00 μB per formula unit, which counts the spin outside the spheres too.", "This is the lowest state found from 23 collinear starts. On the structure relaxed from parallel spins, rougher runs with fewer k-points give the states these energies in meV per Fe, by the share of pairs that are opposed: this order (none of Fe1–Fe1 at 7.25 Å, all of Fe2–Fe2 at 7.60 Å and all of Fe1–Fe2 at 8.66 Å), −5.5; all of Fe1–Fe1 at 7.25 Å, all of Fe2–Fe2 at 7.60 Å and none of Fe1–Fe2 at 8.66 Å, −4.9; none of Fe1–Fe1 at 7.25 Å, none of Fe2–Fe2 at 7.60 Å and all of Fe1–Fe2 at 8.66 Å, −4.7; parallel, 0. With the full k-points, and relaxed only where that promised a gain, this state lies 5.4 meV per Fe below parallel spins. Relaxing this order promised next to no gain, so its structure is the one to which the parallel start relaxed. The list leaves out further states, from −3.6 up.", "Band gap (PBE): 0.14 eV, indirect. The least direct gap is 0.23 eV. That is in the zone of the magnetic cell, which is twice as large as the crystal's primitive cell and folds its bands."]}, "run_times": {"this_calculation": ["The learned potential PET-OMat, first guess at the structure, which DFT may not use (56 atoms): 21 s on 4 vCPUs (AMD EPYC).", "PBE single point, 34 runs: from 19 s (56 atoms, 8 k-points, light settings) to 5.2 min (112 atoms, 6 k-points, spin-polarised, light settings) on 16 vCPUs, summing to 47 min.", "PBE relaxation, 2 runs (56 atoms, spin-polarised, 6 steps): 79 s (6 k-points) and 2.8 min (16 k-points) on 16 vCPUs (AMD EPYC).", "PBE single point with band energies, 2 runs (112 atoms, 15 k-points, spin-polarised): 18 min (bands at 40 k-points) and 55 min (bands at 27 k-points) on 16 vCPUs.", "Together these used 33 vCPU-hours."]}}